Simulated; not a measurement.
{"formula": "Y3Ga4Al7", "space_group": "C2/m", "property": "relaxed structure and formation energy", "method": {"name": "r²SCAN", "program": "dft", "known_error": "On alloys and other crystals with few anions or none in our tests, it missed measured formation enthalpies by 0.05 eV per atom and volumes by 1.5% on average. Its competing phases and elements may have used one too. Put on one zero, their energies agreed within 0.13 meV per atom in nine of ten, but about one magnetic run in fifty ended in another state."}, "notes": ["A learned potential took the relaxation's first steps, and DFT finished it. No distortion of lower symmetry was looked for, except any that an order of spins or orbitals brings, so the crystal may be unstable against one.", "The hull is built from a list of measured and predicted phases of these elements, in the same method. Most of those were relaxed by a learned potential and then loosely by DFT, which in a few left the potential's cell as it was.", "In our tests the cohesive energies of 22 transition metals missed by 0.4 eV per atom on average, and a compound carries its elements' errors in proportion.", "The states at the Fermi level are averaged over about 0.1 eV.", "A label such as Y1 counts that element's sites, in the structure's order.", "Our list of phases has no other structure of this formula, so none was compared."], "values": {"formation_energy_eV_per_atom": -0.453, "energy_above_hull_meV_per_atom": 12, "cohesive_energy_eV_per_atom": 3.94, "band_gap_eV": 0.0, "states_at_fermi_level_per_eV_per_atom": 0.28, "unenhanced_sommerfeld_coefficient_mJ_per_K2_per_mol_of_atoms": 0.66, "density_g_per_cm3": 4.65, "volume_Å3_per_atom": 18.75, "magnetic_order": "none", "dimensions_of_bonding": 3, "is_polar": false, "nearest_neighbours_Å": {"Ga–Al": 2.54, "Y–Ga": 3.04}, "neighbours": {"Y1": "6 Ga (2 at 3.10 and 4 at 3.15 Å) and 10 Al (2 at 3.37, 4 at 3.39 and 4 at 3.48 Å)", "Y2": "4 Ga (2 at 3.04 and 2 at 3.08 Å) and 10 Al at 3.11 to 3.36 Å", "Ga1": "6 Al at 2.54 to 2.71 Å and 3 Y (2 at 3.04 and 1 at 3.10 Å)", "Ga2": "5 Al at 2.55 to 2.68 Å and 4 Y (2 at 3.08 and 2 at 3.15 Å)", "Al1": "2 Ga at 2.71 Å, 6 Al at 2.98 Å and 4 Y at 3.11 Å [cuboctahedron]", "Al2 and Al4": "3 Ga at 2.56 to 2.68 Å, 5 Al at 2.76 to 3.18 Å and 4 Y at 3.14 to 3.48 Å", "Al3": "4 Ga (2 at 2.54, 1 at 2.55 and 1 at 2.65 Å), 1 Al at 2.76 Å and 5 Y (2 at 3.18, 1 at 3.36 and 2 at 3.39 Å) [2 more Al at 3.34 Å]"}, "shortest_distances_of_other_pairs_Å": {"Ga–Ga": 3.98}, "lowest_mixture_of_other_formulas": [{"formula": "YGa2", "space_group": "P6/mmm", "share_of_atoms": 0.429, "formation_energy_eV_per_atom": -0.773, "structure_is_from": "the Materials Project"}, {"formula": "YAl3", "space_group": "P6_3/mmc", "share_of_atoms": 0.286, "formation_energy_eV_per_atom": -0.468, "structure_is_from": "the Materials Project"}, {"formula": "Al", "share_of_atoms": 0.286}], "energy_above_that_mixture_meV_per_atom": 12}, "structure": {"cell": {"a": 15.839, "b": 4.169, "c": 9.822, "beta": 125.95}, "sites": [["Y", "2a", 0, 0, 0], ["Y", "4i", 0.3206, 0, 0.316], ["Ga", "4i", 0.1209, 0, 0.8411], ["Ga", "4i", 0.3375, 0, 0.7317], ["Al", "2c", 0, 0, 0.5], ["Al", "4i", 0.1566, 0, 0.4243], ["Al", "4i", 0.3231, 0, 0.9768], ["Al", "4i", 0.4898, 0, 0.7067]], "relaxed_in": "r²SCAN", "before_relaxation": {"source": "a calculated one from the Alexandria database", "space_group": "C2/m", "cell": {"a": 16.054, "b": 4.182, "c": 9.876, "beta": 125.99}, "sites": [["Y", "2a", 0, 0, 0], ["Y", "4i", 0.3204, 0, 0.3161], ["Ga", "4i", 0.1218, 0, 0.8415], ["Ga", "4i", 0.3372, 0, 0.7311], ["Al", "2c", 0, 0, 0.5], ["Al", "4i", 0.1552, 0, 0.4245], ["Al", "4i", 0.3236, 0, 0.9759], ["Al", "4i", 0.4897, 0, 0.707]]}}, "notes_on_the_results": {"notes": ["The formation energy is relative to hcp Y (ferromagnetic in r²SCAN, unlike the real metal; the moments lower it by about 40 meV per atom), α-Ga and fcc Al.", "No lower state came from starting with parallel or opposed spins.", "Its electrons could fill whole bands, but these overlap the next by at least 0.77 eV."]}, "run_times": {"relaxation_and_ground_state": ["The learned potential PET-MAD, first guess at the structure, which DFT may not use (14 atoms): 16 s on 4 vCPUs (Intel Xeon).", "r²SCAN single point, 4 runs (14 atoms): from 11 s (135 k-points, light settings) to 15 s (144 k-points, light settings) on 4 vCPUs (AMD EPYC), summing to 53 s.", "r²SCAN single point, 9 runs: from 7 s (14 atoms, 160 k-points, light settings) to 26 s (28 atoms, 72 k-points, spin-polarised, light settings) on 16 vCPUs (AMD EPYC), summing to 2.2 min.", "r²SCAN relaxation, 2 runs (14 atoms): 11 s (135 k-points, 6 steps) and 22 s (375 k-points, 5 steps) on 16 vCPUs (AMD EPYC).", "r²SCAN single point with band energies (14 atoms, 200 k-points, bands at 241 k-points): 14 s on 16 vCPUs (AMD EPYC).", "Together these used 52 vCPU-minutes."]}}